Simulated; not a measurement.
{"formula": "Ni3C", "space_group": "R-3c", "property": "relaxed structure and formation energy", "method": {"name": "r²SCAN", "program": "dft", "known_error": "On alloys and other crystals with few anions or none in our tests, it missed measured formation enthalpies by 0.05 eV per atom and volumes by 1.5% on average."}, "notes": ["A learned potential took the relaxation's first steps, and DFT finished it. No distortion of lower symmetry was looked for, except any that an order of spins or orbitals brings, so the crystal may be unstable against one.", "The hull is built from a list of measured and predicted phases of these elements, in the same method. Most of those were relaxed by a learned potential and then loosely by DFT, which in a few left the potential's cell as it was.", "In our tests the cohesive energies of 22 transition metals missed by 0.4 eV per atom on average, and a compound carries its elements' errors in proportion.", "The states at the Fermi level are averaged over about 0.1 eV."], "structure": {"cell": {"a": 4.551, "c": 12.817}, "sites": [["Ni", "18e", 0.3273, 0, 0.25], ["C", "6b", 0, 0, 0]], "relaxed_in": "r²SCAN", "before_relaxation": {"source": "a calculated one from the Materials Project", "space_group": "R-3c", "cell": {"a": 4.558, "c": 12.781}, "sites": [["Ni", "18e", 0.3258, 0, 0.25], ["C", "6b", 0, 0, 0]]}}, "values": {"formation_energy_eV_per_atom": 0.076, "energy_above_hull_meV_per_atom": 76, "cohesive_energy_eV_per_atom": 5.32, "band_gap_eV": 0.0, "states_at_fermi_level_per_eV_per_atom": 0.67, "unenhanced_sommerfeld_coefficient_mJ_per_K2_per_mol_of_atoms": 1.59, "density_g_per_cm3": 8.15, "volume_Å3_per_atom": 9.58, "magnetic_order": "none", "dimensions_of_bonding": 3, "is_polar": false, "nearest_neighbours_Å": {"Ni–C": 1.87}, "neighbours": {"Ni": "2 C at 1.87 Å (130° apart) and 12 Ni at 2.58 to 2.65 Å", "C": "6 Ni at 1.87 Å [CNi₆ octahedron]"}, "lowest_mixture_of_other_formulas": [{"formula": "Ni", "share_of_atoms": 0.75}, {"formula": "C", "share_of_atoms": 0.25}], "energy_above_that_mixture_meV_per_atom": 76}, "measured": ["Measured on Ni3C (trigonal, R-3c): density 7.957 g/cm³.", "Measured on Ni3C (hexagonal, R-3c): formation enthalpy 36 kJ/mol, or 0.0933 eV/atom (298 K).", "Measured on Ni3C (hexagonal, R-3c): formation enthalpy 36 kJ/mol (298 K)."], "notes_on_the_results": {"notes": ["The formation energy is relative to ferromagnetic fcc Ni and graphite.", "Another structure of this formula, one built by analogy with a form of Fe₃C, in space group P6_322, lies 1 meV per atom above the crystal, which counts as a tie, and has nearly the same volume.", "The relaxed crystal is itself among the listed phases, one from the Materials Project, and the Materials Project or the COD lists a sample in its space group.", "No lower state came from starting with parallel or opposed spins."]}, "run_times": {"relaxation_and_ground_state": ["r²SCAN single point, 10 runs (8 atoms): from 5 s (432 k-points, light settings) to 3.0 min (432 k-points, spin-polarised, light settings) on 4 vCPUs, summing to 8.9 min.", "r²SCAN single point, 2 runs (16 atoms, spin-polarised, light settings): 19 s (216 k-points) and 20 s (256 k-points) on 16 vCPUs.", "r²SCAN relaxation (8 atoms, 448 k-points, 5 steps): 30 s on 4 vCPUs (AMD EPYC).", "r²SCAN single point with band energies (8 atoms, 675 k-points, bands at 292 k-points): 56 s on 4 vCPUs (Intel Xeon).", "Together these used 52 vCPU-minutes."]}}